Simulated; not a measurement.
{"formula": "Ba2Zn(PO4)2", "space_group": "C2/m", "property": "orbital make-up of the electronic states", "method": {"name": "r²SCAN, with Löwdin's projections of the states", "program": "our DFT code", "known_error": "In our tests on 61 crystals, our DFT code and VASP agreed within 0.05 eV on a centre and 1 point on a share nine times in ten, but another choice of orbitals often changes a share by 10 to 60% of itself, and typically moves a centre by 0.1 eV, or by 0.3 for an early metal's d and 0.7 for a metal's p."}, "notes": ["Our DFT code projects the states on free atoms' orbitals, made orthogonal by Löwdin's method, and our own script averages over energy, so counts and shares are approximate.", "A shell's centre is the mean energy of the middle 80% of its filled states, over all its element's atoms, and its marks are the means around their 10% and 90% points. Its count includes its share of the bonds, so a formally empty shell has one too.", "What a shell has below the lowest energy that is counted, as in the 2s bands of N, O and F, is left out, so its count can be short.", "In our tests against measurement (in arXiv:1505.05245 and arXiv:2007.11150), r²SCAN put the d states of Zn and Cd 1.6 to 3.2 eV too high.", "Energies are from the valence-band top, and states are counted down to −12 eV, or −17 for Ba 5p and Zn 3d. A shell may have gaps between its marks, so its centre is a mean and needn't be a level. Weight in a distant band can pull a mark far out, and the centre too.", "The shares of the highest filled and the lowest empty state are means over any states that are degenerate with them. Those within 0.3 eV can differ, since a flatter band nearby can outweigh that state.", "The empty d shell of Ba is projected on for the shares, and not for the counts.", "The d shell of Ba is wide enough to take in part of the neighbours' states, so its weight in the filled states can be too high.", "These states are calculated without spin–orbit coupling, which would split Ba 5p.", "The remaining notes are on the crystal's structure and ground state.", "The gap in r²SCAN is typically 20 to 30% too narrow, by our tests."], "caution": "Some of these results are doubtful; see the notes after them.", "values": {"filled_shells": {"Ba 5p": {"electrons_per_atom": 5.9, "centre_eV": -10.33, "lower_mark_eV": -10.5, "upper_mark_eV": -9.0}, "Zn 3d": {"electrons_per_atom": 9.9, "centre_eV": -4.88, "lower_mark_eV": -6.0, "upper_mark_eV": -3.1}, "P 3p": {"electrons_per_atom": 1.0, "centre_eV": -4.86, "lower_mark_eV": -6.3, "upper_mark_eV": -2.9}, "O 2p": {"electrons_per_atom": 5.2, "centre_eV": -2.69, "lower_mark_eV": -6.2, "upper_mark_eV": -0.7}}, "shares_within_0.3_eV_of_the_valence_band_top_percent": {"O 2p": 85, "Zn 3d": 12, "Ba 5d": 1, "the rest": 2}, "shares_within_0.3_eV_of_the_conduction_band_bottom_percent": {"O 2p": 6, "Ba 5d": 2, "Zn 3d": 1, "the rest": 91}, "shares_of_the_highest_filled_state_percent": {"O 2p": 85, "Zn 3d": 13, "the rest": 1}, "shares_of_the_lowest_empty_state_percent": {"O 2p": 4, "Ba 5d": 1, "Zn 3d": 1, "the rest": 93}}, "structure": {"cell": {"a": 12.203, "b": 5.199, "c": 6.877, "beta": 105.4}, "sites": [["Ba", "4i", 0.3258, 0, 0.2862], ["Zn", "2a", 0, 0, 0], ["P", "4i", 0.3644, 0, 0.798], ["O", "4i", 0.2438, 0, 0.654], ["O", "4i", 0.453, 0, 0.6788], ["O", "8j", 0.1249, 0.2583, 0.0638]], "relaxed_in": "r²SCAN", "starting_structure": "a calculated one, made by putting other elements into a structure from the Materials Project or the Crystallography Open Database and relaxing it with the learned potential PET-OMat"}, "ground_state": {"method": "r²SCAN", "program": "our DFT code", "energy_above_hull_meV_per_atom": 37, "magnetic_order": "none"}, "notes_on_the_results": {"notes": ["The highest energy at which Ba 5p holds most of the states is −10.14 eV, and the next band begins 1.75 eV above that.", "The rest of the states lies in shells that aren't named, such as most elements' outer s, or in no orbital, as between the atoms. At the conduction-band bottom it is so large that the named shells are a poor description. Most metals' empty p shells aren't projected on, so their neighbours' counts and shares take in part of that weight."]}, "run_times": {"this_property": ["Our DFT code, r²SCAN single point with density of states, 2 runs (13 atoms, 144 k-points, 1,296-point k-mesh for the density of states): 27 to 36 s each on 16 vCPUs (AMD EPYC).", "Of these, the runs added for the analysis of the shells (methods run: r²SCAN) used 7.2 vCPU-minutes.", "Of these, the runs added for the analysis of the band edges (methods run: r²SCAN) used 9.6 vCPU-minutes.", "A calculation may also rest on runs that weren't added for it."]}}